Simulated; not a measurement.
{"formula": "V4MoRu", "space_group": "P4/mmm", "property": "orbital make-up of the electronic states", "method": {"name": "r²SCAN, with Löwdin's projections of the states", "program": "our DFT code", "known_error": "In our tests on 61 crystals, our DFT code and VASP agreed within 0.05 eV on a centre and 1 point on a share nine times in ten, but another choice of orbitals often changes a share by 10 to 60% of itself, and typically moves a centre by 0.1 eV, or by 0.3 for an early metal's d and 0.7 for a metal's p."}, "notes": ["Our DFT code projects the states on free atoms' orbitals, made orthogonal by Löwdin's method, and our own script averages over energy, so counts and shares are approximate.", "A shell's centre is the mean energy of the middle 80% of its filled states, over all its element's atoms, and its marks are the means around their 10% and 90% points. Its count includes its share of the bonds, so a formally empty shell has one too.", "Energies are from the Fermi level, and states are counted down to −12 eV, or −17 for V 3d and Mo 4d. A shell may have gaps between its marks, so its centre is a mean and needn't be a level. Weight in a distant band can pull a mark far out, and the centre too.", "Densities of states are of both spins, and are converged to about 5%, except beside narrow peaks and in dips. Those at the Fermi level are averaged over about 0.1 eV, so beside a steep edge they take in its tail.", "The rest of the states lies in shells that aren't named, such as most elements' outer s, or in no orbital, as between the atoms. Most metals' empty p shells aren't projected on, so their neighbours' counts and shares take in part of that weight."], "values": {"filled_shells": {"V 3d": {"electrons_per_atom": 3.9, "centre_eV": -1.79, "lower_mark_eV": -3.8, "upper_mark_eV": -0.5}, "Mo 4d": {"electrons_per_atom": 5.4, "centre_eV": -2.28, "lower_mark_eV": -3.9, "upper_mark_eV": -0.7}, "Ru 4d": {"electrons_per_atom": 7.3, "centre_eV": -3.3, "lower_mark_eV": -4.7, "upper_mark_eV": -1.5}}, "states_at_the_fermi_level_per_eV_per_atom": 0.46, "mean_states_per_eV_per_atom_in_ranges_from_the_fermi_level": {"−1.5 to 0 eV": 1.25, "−0.3 to 0 eV": 0.68, "0 to 0.3 eV": 0.52, "0 to 1.5 eV": 1.02}, "shares_at_the_fermi_level_percent": {"V 3d": 66, "Mo 4d": 9, "Ru 4d": 6, "the rest": 19}, "states_at_the_fermi_level_per_eV_per_atom_of_its_element": {"V 3d": 0.46, "Mo 4d": 0.25, "Ru 4d": 0.17}}, "structure": {"cell": {"a": 2.993, "c": 9.073}, "sites": [["V", "2g", 0, 0, 0.3344], ["V", "2h", 0.5, 0.5, 0.1694], ["Mo", "1a", 0, 0, 0], ["Ru", "1d", 0.5, 0.5, 0.5]], "relaxed_in": "r²SCAN", "starting_structure": "a calculated one from the Open Quantum Materials Database"}, "ground_state": {"method": "r²SCAN", "program": "our DFT code", "energy_above_hull_meV_per_atom": 10, "magnetic_order": "none"}, "notes_on_the_results": {"notes": ["Within 1.5 eV of the Fermi level the density of states, per eV and atom and averaged over about 0.1 eV, is highest (1.76) at −1.35 eV. It stays above half of that from −1.98 to −0.28 eV, which reaches beyond those 1.5 eV. Within 1.5 eV of the Fermi level it is lowest (0.46) at the Fermi level."]}, "run_times": {"this_property": ["Our DFT code, r²SCAN single point with density of states (6 atoms, 576 k-points, 3,872-point k-mesh for the density of states): 29 s on 4 vCPUs (AMD EPYC)."]}}